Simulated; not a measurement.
{"formula": "ZnF2", "space_group": "Pa-3", "property": "refractive index and optical absorption", "method": {"name": "r²SCAN by independent particles, moved to HSE06's gap, without excitons, local fields, phonons or spin–orbit coupling", "program": "dft", "known_error": "In our tests on 54 crystals with direct gaps over 1.2 eV, it missed the refractive index measured below the gap by 3% on average, while Abbe numbers were about a quarter too high, and absorption near the edge was often only half the measured."}, "notes": ["The onsets rest on HSE06's gap, which is too narrow in such halides, and leave out excitons, which lower a real edge and so take back part of that error. In our tests on five, that gap lay from 1.5 eV under the measured edge of absorption to 0.3 above it.", "The remaining notes are on the crystal's structure and ground state.", "The gap of a halide in r²SCAN is typically 25 to 35% too narrow, by our tests."], "caution": "The crystal's structure or ground state is in some doubt; see the notes after the results.", "values": {"refractive_index_at_long_wavelengths": 1.55, "electronic_permittivity": 2.4, "refractive_index_at_589_nm": 1.56, "abbe_number": 84, "onset_of_direct_absorption_at_1_per_μm_eV": 7.07, "onset_above_band_gap_eV": 0.99, "onset_of_direct_absorption_at_10_per_μm_eV": 7.77, "direct_absorption_at_589_nm_per_μm": 0, "efficiency_of_an_ideal_solar_cell_0.5_μm_thick_by_direct_absorption_percent": 0.0}, "measured": ["Measured on ZnF2 (rutile, P42/mnm): refractive index 1.497 (single crystal)."], "structure": {"cell": {"a": 5.016}, "sites": [["Zn", "4a", 0, 0, 0], ["F", "8c", 0.3419, 0.3419, 0.3419]], "relaxed_in": "r²SCAN", "starting_structure": "a calculated one from the Alexandria database"}, "ground_state": {"method": "r²SCAN", "program": "dft", "energy_above_hull_meV_per_atom": 33, "magnetic_order": "none"}, "notes_on_the_results": {"notes": ["Every transition is moved up by 1.78 eV, which makes the least direct gap 6.09 eV, as in HSE06. That is also its band gap.", "The transition across r²SCAN's least direct gap, at Γ, is forbidden or nearly so: its Kane energy 2|p|²/m is under 0.01 eV. The first transition at that point whose mean Kane energy is 1 eV or more lies 1.09 eV higher.", "Direct absorption that is under 1 per μm, but can still matter in a thick piece, begins at the least direct gap of 6.09 eV.", "Up to 13 eV, the mean ε₂, smoothed by 0.1 eV, has a peak of 1.7 at 11.7 eV.", "The remaining notes are on the crystal's structure and ground state.", "The crystal lies 33 meV per atom above another structure of this formula, a measured one (COD 2103615) in space group P4_2/mnm."]}, "run_times": {"this_property": ["HSE06 single point with band energies (12 atoms, 54 k-points, bands at 2 k-points): 14 s on 16 vCPUs (AMD EPYC).", "r²SCAN single point with independent-particle optics (12 atoms, 128 k-points, 83 bands, k·p interpolation between the k-points): 65 s on 4 vCPUs (Intel Xeon).", "r²SCAN single point with independent-particle optics (12 atoms, 128 k-points, 1 k-point for the optics, 20 empty bands): 5 s on 4 vCPUs (AMD EPYC).", "Together these used 8.4 vCPU-minutes."]}}